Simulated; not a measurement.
{"material": "amorphous C₆₈Si₁₄N₁₃H₅ at 2.509 g/cm³", "family": "covalent amorphous films", "design": {"base": "C", "second": "H", "second_percent": 5, "third": "Si", "third_percent": 14, "fourth": "N", "fourth_percent": 13, "packing": 80}, "nominal_atomic_percent": {"C": 68.0, "H": 5.0, "N": 13.0, "Si": 14.0}, "method": "One cell of this glass, which learned potentials quenched from the melt and DFT then relaxed. One cell's values scatter about the glass's. Springs hindered gas molecules from forming while it was hot, and where there is Si they also hinder any O from bonding to C or H. The density is an input. So fast a quench leaves far more dangling bonds than a real film has, and the composition may really crystallise or unmix. VASP then calculated the cells in r²SCAN+rVV10 at one k-point, without spin. A cell counts as relaxed if no force is over 0.15 eV/Å. A learned potential proposes how the ions follow a strain or a field, and directions in which it slides are pinned. That can leave one cell's modulus a fifth too high. The moduli are Voigt's averages, an upper bound. Neighbours are counted within 0.4 Å of the sum of their covalent radii but not across four-membered rings, and their means are over the atoms other than hydrogen. The mean bond length averages each kind of bond's median, and leaves out bonds to hydrogen. The formation energy is from the elements' crystals and molecules, whose runs had their own cutoff and k-meshes, with no correction. The electrons' responses are plain r²SCAN's. The spectrum is of independent electrons on a finer mesh, with the empty bands raised by HSE06's shift. The index is at 633 nm, from ε∞ in a finite field, with that spectrum's dispersion. A defect's absorption can pull a cell's index below √ε∞.", "check_against_measurements": {"summary": "Against measurements on deposited films, at their measured densities, this method's mean error, and its root-mean-square error in a change, were: Young's modulus 15% high and 31% (9 cases, and 4 with no value); index 31% high and 76% (10 cases, and 7 with no value); dielectric constant κ 4% low and 23% (13 cases, and 1 with no value). Over amorphous materials of all sorts, they were 1% high and 2% for 50 bond lengths, and 1% high and 13% for 53 coordination numbers. The index did no better than predicting no change. No formation energy or thermal conductivity was compared.", "properties": {"Young's modulus": {"bar": "missed, with an error in a change of 31%, against a bar of 22% and 143% for predicting no change", "least_change_taken_as_resolved": "37%"}, "dielectric constant κ": {"bar": "missed, with an error in a change of 23%, against a bar of 15% and 40% for predicting no change", "least_change_taken_as_resolved": "27%"}, "mean bond length": {"bar": "missed, with an error in a change of 2.7% among films, against a bar of 2% and 22% for predicting no change", "least_change_taken_as_resolved": "4%"}, "mean coordination number": {"bar": "missed, with an error in a change of 13% (15% among films), against a bar of 10% and 69% for predicting no change", "least_change_taken_as_resolved": "17%"}}, "failed": {"refractive index": "an error in a change of 76%, against a bar of 3.5% and 18% for predicting no change"}}, "atoms_in_the_cell": {"C": 69, "H": 5, "N": 13, "Si": 14}, "density_g_per_cm3": 2.509, "youngs_modulus_gpa": 258.663, "mean_coordination": 3.26, "mean_bond_length_angstrom": 1.583, "formation_energy_ev_per_atom": 0.258, "pressure_gpa": 0.751, "bulk_modulus_gpa": 180.619, "shear_modulus_gpa": 102.537, "hse06_gap_between_levels_at_gamma_ev": 0.292, "failures": ["It gave no response to a field. Its gap in r²SCAN is under 0.25 eV, which is too narrow for a finite field."], "structure_from_the_learned_potential": {"cubic_cell_side_angstrom": 9.77, "positions_angstrom": {"C": [[9.338, 3.107, 2.355], [4.106, 6.683, 2.846], [8.556, 8.734, 2.311], [4.644, 7.128, 7.547], [3.097, 2.704, 3.843], [4.245, 4.941, 6.673], [4.236, 2.648, 0.987], [2.976, 5.043, 7.284], [7.18, 5.86, 4.257], [2.773, 1.911, 9.083], [2.173, 9.168, 1.326], [3.332, 8.17, 9.258], [6.744, 6.239, 6.742], [7.705, 5.727, 5.672], [3.508, 7.109, 8.358], [8.64, 0.332, 2.602], [9.196, 4.286, 7.366], [5.139, 7.074, 2.134], [9.037, 6.207, 3.436], [7.145, 3.148, 8.261], [1.225, 4.378, 9.224], [0.225, 0.749, 2.516], [3.161, 3.173, 5.142], [7.802, 6.787, 3.302], [3.271, 1.511, 0.724], [5.71, 4.009, 3.207], [7.616, 3.271, 0.737], [8.672, 3.886, 9.764], [5.549, 8.615, 4.106], [4.354, 8.152, 4.687], [0.405, 6.911, 1.473], [0.288, 4.396, 1.968], [6.323, 4.932, 3.723], [1.99, 3.172, 5.988], [9.689, 5.844, 2.194], [2.41, 5.265, 3.148], [5.179, 6.02, 6.869], [2.498, 3.485, 9.445], [0.047, 8.25, 1.944], [0.97, 9.352, 1.989], [3.3, 0.336, 1.41], [2.474, 6.217, 4.244], [1.899, 4.16, 6.938], [9.543, 1.609, 5.882], [3.64, 7.079, 4.064], [1.754, 2.881, 3.131], [9.108, 9.081, 8.861], [1.713, 5.84, 9.279], [3.541, 3.895, 0.464], [2.303, 8.052, 0.419], [4.41, 3.668, 5.871], [2.692, 6.009, 8.293], [5.223, 2.418, 9.654], [5.255, 8.448, 7.502], [1.439, 6.877, 0.426], [1.213, 1.891, 6.054], [5.929, 8.172, 2.728], [7.381, 7.831, 2.334], [1.534, 4.175, 2.786], [0.544, 2.13, 2.725], [4.015, 5.195, 1.072], [3.425, 5.581, 2.261], [5.214, 6.19, 0.932], [6.539, 2.879, 9.576], [0.745, 4.255, 7.778], [0.158, 4.153, 0.468], [8.731, 4.547, 5.927], [4.41, 1.713, 8.556], [8.302, 3.893, 8.403]], "H": [[5.226, 3.792, 5.17], [1.878, 8.935, 4.307], [7.084, 5.785, 7.685], [9.459, 9.184, 0.109], [1.744, 1.242, 5.351]], "N": [[2.468, 9.238, 6.762], [8.038, 2.828, 1.945], [9.685, 8.077, 5.828], [4.895, 0.87, 5.823], [5.716, 1.256, 2.618], [1.593, 6.5, 5.223], [6.775, 2.671, 7.052], [7.436, 9.391, 6.172], [8.013, 8.275, 8.697], [6.127, 6.379, 0.018], [5.922, 9.276, 0.355], [9.76, 9.736, 7.918], [7.176, 1.83, 4.597]], "Si": [[5.083, 2.212, 6.849], [4.105, 9.171, 6.207], [4.7, 9.45, 8.928], [1.646, 0.799, 7.668], [9.093, 9.636, 6.22], [6.337, 0.348, 5.055], [8.126, 2.719, 5.756], [6.967, 7.855, 0.352], [9.545, 6.263, 5.248], [7.356, 1.563, 2.943], [4.648, 2.644, 2.781], [6.99, 8.095, 7.18], [1.573, 8.246, 5.566], [5.137, 9.649, 1.832]]}}, "structure_relaxed_by_dft": {"cubic_cell_side_angstrom": 9.77, "positions_angstrom": {"C": [[9.316, 3.128, 2.379], [4.089, 6.683, 2.836], [8.568, 8.722, 2.317], [4.672, 7.12, 7.587], [3.109, 2.684, 3.843], [4.254, 4.953, 6.682], [4.263, 2.643, 0.96], [2.979, 5.059, 7.275], [7.146, 5.892, 4.268], [2.746, 1.928, 9.123], [2.169, 9.175, 1.312], [3.325, 8.173, 9.26], [6.76, 6.236, 6.769], [7.705, 5.758, 5.674], [3.524, 7.106, 8.371], [8.63, 0.328, 2.573], [9.214, 4.263, 7.356], [5.148, 7.061, 2.137], [9.034, 6.212, 3.444], [7.16, 3.152, 8.237], [1.23, 4.392, 9.237], [0.221, 0.75, 2.51], [3.179, 3.189, 5.135], [7.786, 6.772, 3.289], [3.271, 1.503, 0.717], [5.728, 4.001, 3.197], [7.613, 3.288, 0.727], [8.678, 3.876, 9.762], [5.533, 8.601, 4.113], [4.34, 8.152, 4.69], [0.411, 6.908, 1.48], [0.284, 4.4, 1.979], [6.336, 4.945, 3.694], [1.999, 3.173, 5.992], [9.682, 5.848, 2.211], [2.387, 5.278, 3.123], [5.211, 6.013, 6.91], [2.495, 3.49, 9.481], [0.062, 8.247, 1.948], [0.975, 9.358, 1.995], [3.313, 0.317, 1.398], [2.439, 6.233, 4.225], [1.911, 4.162, 6.936], [9.571, 1.567, 5.777], [3.605, 7.096, 4.041], [1.755, 2.876, 3.142], [9.096, 9.123, 8.875], [1.714, 5.841, 9.285], [3.552, 3.9, 0.473], [2.285, 8.065, 0.402], [4.408, 3.7, 5.853], [2.691, 6.016, 8.286], [5.246, 2.409, 9.639], [5.254, 8.463, 7.496], [1.427, 6.88, 0.423], [1.243, 1.87, 6.048], [5.932, 8.18, 2.727], [7.387, 7.82, 2.314], [1.54, 4.169, 2.778], [0.52, 2.136, 2.734], [4.035, 5.173, 1.083], [3.409, 5.59, 2.25], [5.235, 6.169, 0.944], [6.543, 2.881, 9.556], [0.759, 4.251, 7.784], [0.16, 4.138, 0.471], [8.741, 4.493, 5.918], [4.422, 1.703, 8.55], [8.303, 3.895, 8.385]], "H": [[5.249, 3.8, 5.173], [1.826, 8.937, 4.35], [7.118, 5.781, 7.712], [9.422, 9.259, 0.129], [1.811, 1.247, 5.346]], "N": [[2.453, 9.23, 6.797], [8.018, 2.845, 1.952], [9.666, 8.041, 5.914], [4.878, 0.877, 5.823], [5.711, 1.254, 2.598], [1.572, 6.503, 5.208], [6.787, 2.638, 7.033], [7.43, 9.385, 6.149], [8.02, 8.29, 8.703], [6.15, 6.336, 0.025], [5.924, 9.259, 0.344], [9.757, 9.768, 7.929], [7.15, 1.824, 4.579]], "Si": [[5.089, 2.227, 6.843], [4.094, 9.178, 6.221], [4.701, 9.468, 8.927], [1.633, 0.824, 7.673], [9.086, 9.647, 6.216], [6.317, 0.345, 5.058], [8.15, 2.664, 5.733], [6.97, 7.84, 0.34], [9.5, 6.24, 5.277], [7.349, 1.562, 2.926], [4.648, 2.644, 2.766], [6.989, 8.1, 7.17], [1.544, 8.239, 5.618], [5.149, 9.64, 1.828]]}}, "run_times": ["melt and quenches on learned NEPs in LAMMPS, and an anneal on PET-MAD-S 1.6, 6 runs (100 to 101 atoms): 5,204 to 6,161 s each on 4 vCPUs (AMD EPYC).", "r²SCAN+rVV10 relaxation in VASP, 6 runs (100 to 101 atoms): 330 to 724 s each on 16 vCPUs (AMD EPYC).", "r²SCAN response to a field in VASP, with no result, 3 runs: 42 to 100 s each on 16 vCPUs (AMD EPYC).", "r²SCAN+rVV10 elastic constants in VASP, 6 runs (100 to 101 atoms): 507 to 1,059 s each on 16 vCPUs (AMD EPYC, Intel Xeon).", "HSE06 levels in VASP, 4 runs (100 to 101 atoms): 83 to 101 s each on 16 vCPUs (AMD EPYC).", "r²SCAN optical spectrum in VASP, 4 runs (100 to 101 atoms): 234 to 383 s each on 16 vCPUs (AMD EPYC).", "r²SCAN response to a field in VASP (100 atoms): 1,589 s on 16 vCPUs (AMD EPYC).", "a step, with no result: 9,152 s on 16 vCPUs (AMD EPYC).", "r²SCAN+rVV10 force constants in VASP (100 atoms): 983 s on 16 vCPUs (AMD EPYC)."]}